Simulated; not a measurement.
{"formula": "GeTe", "space_group": "R3m", "property": "a dopant's or impurity's charge states, levels and formation energy", "of": {"defect": "In on Ge's site"}, "series": ["Guests on Ge's site in GeTe (R3m)", "In on Ge's site in different crystals"], "results": {"r²SCAN+rVV10": {"method": {"name": "r²SCAN+rVV10 supercell at one k-point, searched from several starting structures in PBEsol, corrected for its size, and set against HSE06's band edges, with the energies of the states that are stable or nearly so from a larger supercell of 100 atoms at four k-points", "program": "VASP 6.6.1 for the supercells and the alignment of the band edges, and our DFT code for the host's permittivities, gap in HSE06 and competing phases, with our own scripts for the search, the relaxations and the size correction", "known_error": "As it's run here, 23 levels of single acceptors were 0.20 eV from measured ones on average, or 48% of their mean depth, and mostly too deep. It gave no value for 1 more, which may be the harder ones. For impurities of all sorts it missed our pass mark in Ge, since it lacked over a fifth of the levels and it often mistook the change from one guest to another: 29 levels were 24% of the gap off on average, and mostly too high. The tests of the method as it's run here weren't blind: the calculation, and our rules for which values count, were refined after results on those cases had been seen, though nothing was fitted to them. With earlier builds and no larger supercell, a blind test missed our pass mark on 15 acceptors, whose depths were 0.20 eV from measured ones on average (75% of the mean depth), and mostly too large. Formation energies were checked only for 8 interstitial 3d metals in Si, and were 0.43 eV (16%) from measured ones on average, and mostly too low.", "formation_energies": "They are VASP's, all lowered by 0.01 eV, which is our DFT code's difference from it on single points at a charge of −1, each with its own elements. That is because VASP's PAW files here are lighter."}, "values": {"host_band_gap_in_HSE06_eV": 0.72, "stable_charges": [0, -1], "further_charges_may_be_stable": true, "transition_levels": [{"charges": "0/-1", "above_valence_band_eV": 0.09, "below_conduction_band_eV": 0.63}], "formation_energy_with_fermi_level_at_valence_band_top_eV": {"0": 0.87, "-1": 0.96}, "formation_energy_with_fermi_level_in_mid_gap_eV": 0.6, "growth_for_these_energies": {"favours_the_defect": "most", "chemical_potentials_from_elements_at_0_K_eV": {"In": -1.07, "Ge": 0.0}, "in_equilibrium_with": ["elemental Ge", "solid InGeTe₃ (structure by analogy)"]}, "unpaired_electrons": {"0": 1, "-1": 0}}, "bader_charges": {"method": "Bader's partition of r²SCAN+rVV10's density in our DFT code, on VASP's structures and spins, in units of e. They are usually much smaller than formal charges.", "by_the_cell's_charge": {"0": {"guest": 0.65, "atom_that_it_replaces": 0.39, "nearest_neighbours": [{"element": "Te", "count": 6, "mean_charge": -0.43, "in_the_perfect_crystal": -0.39}]}, "−1": {"guest": 0.52, "atom_that_it_replaces": 0.39, "nearest_neighbours": [{"element": "Te", "count": 6, "mean_charge": -0.45, "in_the_perfect_crystal": -0.39}]}}}, "second_code": {"method": "Our DFT code repeated the stable states in r²SCAN+rVV10 as single points on VASP's structures and spins, with its own PAW files and its own energies of the elements. It then searched each for a lower electronic state, with the spin free and the atoms held. The structures, the band edges, any change in a larger supercell and any hydrogen-like estimate are taken from the first calculation, so those aren't checked.", "levels_above_valence_band": {"(0/−1)": {"VASP_eV": 0.09, "dft_eV": 0.1, "difference_as_percent_of_the_gap": 1.0}}, "formation_energy_from_the_elements_in_mid_gap": {"VASP_eV": -0.46, "dft_eV": -0.47, "difference_as_percent": -1.7}, "search_by_charge": {"0": "It found no state more than 0.05 eV lower.", "−1": "It found no state more than 0.05 eV lower."}}}, "HSE06": {"method": {"name": "HSE06 supercell at one k-point, with the atoms relaxed from where r²SCAN+rVV10 left them after a search in PBEsol, and corrected for its size, with r²SCAN+rVV10's changes of energy in a larger supercell of 100 atoms at four k-points", "program": "Our DFT code, after the semilocal runs in VASP 6.6.1, with our own scripts for the search, the relaxations and the size correction", "known_error": "As it's run here, 22 levels of single acceptors were 0.12 eV from measured ones on average, or 29% of their mean depth. It gave no value for 2 more, which may be the harder ones. For impurities of all sorts it missed our pass mark in Ge, since it lacked over a fifth of the levels and it often mistook the change from one guest to another: 30 levels were 24% of the gap off on average, and mostly too high. The tests of the method as it's run here weren't blind: the calculation, and our rules for which values count, were refined after results on those cases had been seen, though nothing was fitted to them."}, "values": {"host_band_gap_eV": 0.72, "stable_charges": [0, -1], "further_charges_may_be_stable": true, "transition_levels": [{"charges": "0/-1", "above_valence_band_eV": 0.18, "below_conduction_band_eV": 0.54, "doubt": "Its hole may be widely spread, which in so small a cell makes it too deep"}]}}, "DD-RSH-CAM": {"method": {"name": "DD-RSH-CAM supercell at one k-point, with the atoms relaxed from where r²SCAN+rVV10 left them after a search in PBEsol, and corrected for its size, with r²SCAN+rVV10's changes of energy in a larger supercell of 100 atoms at four k-points", "program": "Our DFT code, after the semilocal runs in VASP 6.6.1, with our own scripts for the search, the relaxations and the size correction", "known_error": "As it's run here, 20 levels of single acceptors were 0.53 eV from measured ones on average, or 122% of their mean depth, and mostly too deep. We count that as a miss. It gave no value for 4 more, which may be the harder ones. For impurities of all sorts it missed our pass mark in Ge, since it lacked over a fifth of the levels and it often mistook the change from one guest to another: 30 levels were 23% of the gap off on average, and mostly too high. The tests of the method as it's run here weren't blind: the calculation, and our rules for which values count, were refined after results on those cases had been seen, though nothing was fitted to them."}, "values": {"host_band_gap_eV": 0.54, "stable_charges": [0, -1], "further_charges_may_be_stable": true, "transition_levels": [{"charges": "0/-1", "above_valence_band_eV": 0.08, "below_conduction_band_eV": 0.45, "doubt": "Its hole may be widely spread, which in so small a cell makes it too deep"}]}}}, "agreement": "The functionals r²SCAN+rVV10, HSE06 and DD-RSH-CAM agree that this defect can turn negative (an acceptor level), and that it is stable at a charge of 0 and −1. A level counts here however deep it is, and needn't dope the crystal. Further charges may be stable in each. The one level that can be compared is (0/−1): r²SCAN+rVV10, HSE06 and DD-RSH-CAM put it 12%, 25% and 15% of the way up their gaps, and differ by 13% of the gap. These results aren't independent: the hybrids start from r²SCAN+rVV10's structures and spins, or from each other's, and try no other charge, and r²SCAN+rVV10 takes HSE06's band edges.", "formation_energy_from_the_elements_in_mid_gap": {"about": "The guest comes from its element at 0 K, and any atom that it replaces returns to its own, so no compound limits their chemical potentials. The Fermi level is in the middle of HSE06's gap, and each method has its own lowest charge there. The elements have r²SCAN's structures and magnetic orders in each method, but for weak moments and moves worth under 0.05 eV, and any change that r²SCAN found in a larger supercell is added in each. Unless it's noted otherwise, the r²SCAN and rev-vdW-DF2 values are VASP's, shifted by our DFT code's difference from it on single points in r²SCAN. The HSE06 value comes from the same code and supercells as its levels, with no dispersion forces. The rev-vdW-DF2 value comes from single points in VASP on r²SCAN's structures and spins, at each charge within 0.5 eV of the lowest in r²SCAN. HSE06's and rev-vdW-DF2's formation energies haven't been checked against measurements.", "r²SCAN+rVV10": {"program": "VASP, shifted towards our DFT code", "charge": -1, "energy_eV": -0.47}, "HSE06": {"program": "our DFT code", "charge": -1, "energy_eV": -0.37, "by_charge_with_fermi_level_at_valence_band_top_eV": {"0": -0.19, "−1": -0.01}}, "rev-vdW-DF2": {"program": "VASP, shifted towards our DFT code", "charge": -1, "energy_eV": -0.18}, "agreement": {"on_the_sign": "they agree", "spread_eV": 0.29, "spread_as_percent_of_the_mean_size": 85}}, "explaining_quantities": {"about": "These are for the first supercell, and the charges that came out stable, except those whose energy is only an estimate. Each functional relaxes from the last one's structure, and stops once it's predicted to gain under 8 meV more (16 in r²SCAN, after its first step), so distances may be a few hundredths of an Å off its own minimum, or still the last one's. One k-point can split bonds that should be equal, by as much as 6% for a soft centre in a narrow gap, and so a splitting of that size doesn't show a real distortion. A guest's move off its site may be false too. Orbitals are Kohn–Sham ones at the supercell's one k-point, which misses the band edges, and count from that functional's own valence-band top with no correction for the cell's charge, so they aren't transition levels. The nearest atoms needn't all be bonded.", "host_band_edges_on_r²SCAN+rVV10's_structure_with_the_mean_potentials_aligned": {"r²SCAN+rVV10": {"valence_band_top_eV": 0.0, "conduction_band_bottom_eV": 0.52}, "HSE06": {"valence_band_top_eV": -0.11, "conduction_band_bottom_eV": 0.61}}, "host_static_permittivity_in_r²SCAN_principal_values": [39.2, 105.8, 105.8], "r²SCAN+rVV10": {"moments_and_shares": "within VASP's atomic spheres", "nearest_atoms_of_the_replaced_atom_Å": {"Te": [2.8, 2.86, 2.86, 3.17, 3.18, 3.23]}, "by_charge": {"0": {"no_atom_moved_in_this_functional": true, "nearest_atoms_Å": {"Te": [2.97, 2.99, 2.99, 3.18, 3.19, 3.21]}, "guest_off_its_site_Å": 0.06, "largest_move_of_a_host_atom_Å": 0.13, "the_cell's_moment_μB": 1, "moment_on_the_guest_μB": 0.15, "highest_filled_orbital": {"eV": -0.08, "percent_on_the_guest": 21}, "lowest_empty_orbital": {"eV": 0.07, "percent_on_the_guest": 23}}, "-1": {"nearest_atoms_Å": {"Te": [3.04, 3.04, 3.05, 3.14, 3.15, 3.17]}, "guest_off_its_site_Å": 0.13, "largest_move_of_a_host_atom_Å": 0.16, "the_cell's_moment_μB": 0, "highest_filled_orbital": {"eV": -0.06, "percent_on_the_guest": 22}, "lowest_empty_orbital": {"eV": 0.86, "percent_on_the_guest": 0}}}}, "HSE06": {"moments_and_shares": "Hirshfeld's and Voronoi's, in our DFT code", "nearest_atoms_of_the_replaced_atom_Å": {"Te": [2.8, 2.86, 2.86, 3.18, 3.18, 3.23]}, "by_charge": {"0": {"nearest_atoms_Å": {"Te": [2.95, 2.98, 2.98, 3.17, 3.18, 3.2]}, "guest_off_its_site_Å": 0.05, "largest_move_of_a_host_atom_Å": 0.11, "the_cell's_moment_μB": 1, "moment_on_the_guest_μB": 0.2, "highest_filled_orbital": {"eV": -0.08, "percent_on_the_guest": 16}, "lowest_empty_orbital": {"eV": 0.3, "percent_on_the_guest": 18}}, "-1": {"nearest_atoms_Å": {"Te": [3.06, 3.06, 3.07, 3.17, 3.17, 3.2]}, "guest_off_its_site_Å": 0.13, "largest_move_of_a_host_atom_Å": 0.19, "the_cell's_moment_μB": 0, "highest_filled_orbital": {"eV": -0.1, "percent_on_the_guest": 17}, "lowest_empty_orbital": {"eV": 1.12, "percent_on_the_guest": 1}}}}, "DD-RSH-CAM": {"moments_and_shares": "Hirshfeld's and Voronoi's, in our DFT code", "nearest_atoms_of_the_replaced_atom_Å": {"Te": [2.81, 2.87, 2.87, 3.17, 3.17, 3.22]}, "by_charge": {"0": {"no_atom_moved_in_this_functional": true, "nearest_atoms_Å": {"Te": [2.98, 2.99, 2.99, 3.18, 3.18, 3.2]}, "guest_off_its_site_Å": 0.06, "largest_move_of_a_host_atom_Å": 0.13, "the_cell's_moment_μB": 1, "moment_on_the_guest_μB": 0.18, "highest_filled_orbital": {"eV": -0.11, "percent_on_the_guest": 16}, "lowest_empty_orbital": {"eV": 0.12, "percent_on_the_guest": 17}}, "-1": {"nearest_atoms_Å": {"Te": [3.06, 3.06, 3.08, 3.16, 3.16, 3.2]}, "guest_off_its_site_Å": 0.13, "largest_move_of_a_host_atom_Å": 0.18, "the_cell's_moment_μB": 0, "highest_filled_orbital": {"eV": -0.12, "percent_on_the_guest": 16}, "lowest_empty_orbital": {"eV": 0.86, "percent_on_the_guest": 0}}}}}, "structure": {"host": {"relaxed_in": "r²SCAN+rVV10", "relaxed_by": "our DFT code", "cell": {"a": 4.171, "c": 10.808}, "sites": [["Ge", "3a", 0, 0, 0], ["Te", "3a", 0, 0, 0.4678]], "starting_structure": "a calculated one from the Materials Project"}, "defect_in_r²SCAN+rVV10": {"supercell_vectors_Å": [[0.0, 0.0, -10.808], [10.428, 6.021, -3.603], [0.0, -12.042, -3.603]], "the_16_nearest_atoms_from_the_guest_by_charge_Å": {"0": [["Te", -2.14, -1.24, 1.64], ["Te", 2.2, -1.21, 1.62], ["Te", 0.05, 2.51, 1.62], ["Te", 0.03, -2.41, -2.08], ["Te", -2.08, 1.24, -2.07], ["Te", 2.12, 1.23, -2.06], ["Ge", -2.09, 3.6, 0.07], ["Ge", 2.08, -3.61, 0.07], ["Ge", 4.19, -0.01, 0.08], ["Ge", 2.08, 3.63, 0.07], ["Ge", -2.13, -3.63, 0.08], ["Ge", -4.21, -0.02, 0.08], ["Ge", 2.08, -1.2, -3.57], ["Ge", 0.0, 2.42, -3.57], ["Ge", -2.09, -1.2, -3.59], ["Ge", -0.03, -2.41, 3.65]], "-1": [["Te", 0.02, 2.49, 1.73], ["Te", 2.17, -1.23, 1.73], ["Te", -2.16, -1.25, 1.74], ["Te", 0.02, -2.42, -2.01], ["Te", -2.08, 1.24, -2.01], ["Te", 2.12, 1.23, -2.01], ["Ge", 4.16, -0.02, 0.18], ["Ge", 2.06, 3.61, 0.18], ["Ge", 2.07, -3.62, 0.16], ["Ge", -2.1, 3.6, 0.16], ["Ge", -2.14, -3.62, 0.17], ["Ge", -4.21, -0.04, 0.17], ["Ge", 2.07, -1.22, -3.52], ["Ge", -0.02, 2.41, -3.52], ["Ge", -2.1, -1.21, -3.51], ["Ge", 2.08, 1.2, 3.69]]}}}, "notes": {"on all the methods": ["Charges from +1 to −1 were calculated, in a supercell of 50 atoms whose images lie 10.8 Å apart. There, at one mean-value k-point, away from Γ, VASP relaxed 29 defect structures with PBEsol, and then, with r²SCAN+rVV10, the best at each charge that the defect held. A relaxation stops, often at its first step in the second functional, once it is predicted to gain under 4 meV more in the first or 8 meV in the second (16 after its first step), and that gain is counted. One that runs out of steps may have up to 50 meV left. The size correction (after Kumagai and Oba) uses a static permittivity of 39 to 106 by axis. Of the structures in PBEsol, 12 began from random distortions, at charges of +1, 0 and −1. Where PBEsol left other forms near the best there, the lowest few were relaxed in r²SCAN+rVV10 too. That stage found no clearly lower state that is counted.", "Only the nearest neighbours are listed, so longer bonds may be left out.", "Every value leaves out spin–orbit coupling, which in r²SCAN+rVV10 narrows the host's gap by 0.10 eV (20%).", "The host was relaxed with its symmetry kept. On a coarser k-mesh that both codes took, VASP's gap with the supercell's PAW files differs from our DFT code's in HSE06 by −0.020 eV (−2.7%), and in DD-RSH-CAM by +0.030 eV (+5.5%).", "DD-RSH-CAM's share of exact exchange comes from the electronic permittivity in r²SCAN, and wasn't made self-consistent. Fitted to the screening in the random-phase approximation on r²SCAN's bands, its inverse range is 1.21 Å⁻¹.", "The search can still miss a lower structure. In 91 settled defects of a random sample, twelve further random starting structures at each charge that they held lowered the least energy at some Fermi level by over 0.1 eV in 11, in r²SCAN's first supercell. The median of those falls was 0.4 eV (17% of the gap), and the largest 1.9 eV. Counting unstable charges too, 27 of 424 states fell by over 0.1 eV. This record's values include no such further random structures.", "To scale any error here, 0.1 eV is 14% of this crystal's gap in HSE06. The tests and other runs of ours that the methods' notes cite mostly used earlier builds of the programs."], "on r²SCAN+rVV10": ["Aligned by the mean electrostatic potential, HSE06's valence-band top lies 0.11 eV below r²SCAN+rVV10's, and its conduction-band bottom 0.09 eV above r²SCAN+rVV10's, whose gap is 0.52 eV with the supercell's settings. Unless it is said below, a deep level stays put while those edges move, so its depth changes by that edge's shift.", "With r²SCAN+rVV10, VASP also relaxed the states that are stable or nearly so in a larger supercell, of 100 atoms whose images lie 14.0 Å apart, and corrected them likewise. That changed their energies by −0.04 eV at +1, 0.00 eV at 0 and +0.06 eV at −1. In that cell they and the perfect crystal were last relaxed with four k-points in place of one, which by itself changed their energies by up to 0.01 eV, except that a state with a trapped or a widely spread carrier kept one, and takes that change from a state without it. One k-point had distorted the perfect crystal there, by 0.06 Å (root mean square), which the four undid. The first supercell keeps such a distortion, of 0.04 Å in r²SCAN+rVV10, so its structures are less sure. The results include those changes, while the structures are the first cell's. Any other charge takes the change of the nearest one that was repeated. Counting from the valence-band top, the first cell alone gave (0/−1) at 0.03 eV.", "At a charge of 0 the hole has a wide orbital made of the band's own states, so that hole's energy is counted from the valence-band top, and moves with it from r²SCAN to HSE06.", "At a charge of −1, it has 6 Te at 3.04 to 3.17 Å, where Ge had 6 Te at 2.81 to 3.23 Å. At a charge of 0, with one unpaired electron, it has 6 Te at 2.97 to 3.21 Å, where Ge had 6 Te at 2.81 to 3.23 Å.", "These further numbers aren't settled. A state at a charge of +1 isn't counted, since a carrier is too loosely held for this method to be trusted on its energy. If it is counted, then by r²SCAN+rVV10's own states, at +1, 0 and −1, (+1/0) lies 0.01 eV above the valence-band top. A carrier in a wide orbital is counted from its band edge there, and moves with it from r²SCAN to HSE06. The energy of so spread a hole depends on the cell. At its one k-point, the perfect crystal's highest filled level lies 0.40 eV below the valence-band top.", "The chemical potentials rest on energies at 0 K in r²SCAN+rVV10, by our DFT code, of the elements, the host and any competing phases, each relaxed within its symmetry and searched for lower magnetic states in small cells. Those phases were picked from lists of known and predicted crystals by earlier calculations and learned potentials' estimates, so one may have been missed. Unmeasured cells that seem to be only the host with a little of the guest weren't counted.", "The potentials depend on a compound of which our lists have no measured structure. If it isn't really so stable, the defect would usually cost less."], "on HSE06": ["Our DFT code then relaxed the perfect cell and three of the defect's structures in HSE06, on the same lattice but without dispersion forces. The perfect cell's atoms moved by up to 0.01 Å, which gained 0.01 eV, and the defect's structures were given the same moves beforehand. The valence-band top and the gap of 0.72 eV are HSE06's by our DFT code for the crystal's own cell, whose atoms were relaxed likewise, but on a k-mesh and with its symmetry kept. That hardly changed the gap.", "A carrier is widely spread in the hybrid. In so small a cell such a hole's exchange with itself and the size correction tend to make its level too deep, and it may really be shallow.", "At each structure's end our DFT code searched for a lower electronic state, with the net spin free. The atoms were held in that search, so it can miss a state that is lower only once they have moved. For the states that count it found none more than 0.03 eV lower.", "With r²SCAN+rVV10, VASP also relaxed the states that are stable or nearly so in a larger supercell, of 100 atoms whose images lie 14.0 Å apart, and corrected them likewise. That changed their energies by −0.04 eV at +1, 0.00 eV at 0 and +0.06 eV at −1. In that cell they and the perfect crystal were last relaxed with four k-points in place of one, which by itself changed their energies by up to 0.01 eV, except that a state with a trapped or a widely spread carrier kept one, and takes that change from a state without it. One k-point had distorted the perfect crystal there, by 0.06 Å (root mean square), which the four undid. The first supercell keeps such a distortion, of 0.04 Å in r²SCAN+rVV10, so its structures are less sure. HSE06 wasn't run in that cell, and its energies at those charges are given the same changes. Any other charge takes the change of the nearest one that was repeated.", "As the Fermi level rises through the gap, the defect's charge goes from 0 to −1. (0/−1) lies 0.18 eV above the valence-band top and 0.54 eV below the conduction-band bottom. No positive state was found to be stable in the gap.", "Counting from the valence-band top, the study from r²SCAN+rVV10's energies, in the same gap, has (0/−1) at 0.09 eV.", "At a charge of −1, it has 6 Te at 3.06 to 3.20 Å, where Ge had 6 Te at 2.81 to 3.24 Å. At a charge of 0, with one unpaired electron, it has 6 Te at 2.95 to 3.20 Å, where Ge had 6 Te at 2.81 to 3.24 Å.", "The defect's own relaxation in HSE06 gained 0.01 eV at 0 and 0.01 eV at −1. At a charge of 0 a carrier has a wide orbital, which in so small a cell gains up to 0.10 eV too much by exchange with itself, so it may be bound that much less.", "The following capture's numbers are only for information, and aren't settled, since a carrier has a wide orbital, which so small a cell confines. At a charge of 0 the defect can capture an electron from the conduction-band bottom, which frees 0.54 eV. The atoms then move, by 2.5 amu^½ Å in mass-weighted distance, and give 0.11 eV to phonons, so the emission peaks at 0.43 eV. Of that relaxation, 0.02 eV is the correction for the cell's size, mostly for the ions' polarisation beyond it. The motion and its forces are only those within the cell. By the forces that set off that motion, the phonons' mean energy is 14 meV, and so the Huang–Rhys factor is 7.5. That makes the band 0.09 eV wide at half its height in the cold, and 0.18 eV at 300 K. The two states' parabolas cross 0.42 eV up, which is the classical barrier to capture without light. Any error in HSE06's gap passes into these energies.", "These further numbers aren't settled. A state at a charge of +1 isn't counted, since a carrier is held only weakly or loosely, and a distortion that wasn't calculated might trap it. If it is counted, then by HSE06's own states, at +1, 0 and −1, (+1/0) lies 0.11 eV above the valence-band top. The energy of so spread a hole depends on the cell. At its one k-point, the perfect crystal's highest filled level lies 0.47 eV below the valence-band top, and the hole gains up to 0.10 eV by exchange with itself."], "on DD-RSH-CAM": ["Our DFT code then relaxed the perfect cell and three of the defect's structures in DD-RSH-CAM, on the same lattice but without dispersion forces. The perfect cell's atoms moved by up to 0.01 Å, which gained 0.01 eV, and the defect's structures were given the same moves beforehand. The valence-band top and the gap of 0.54 eV are DD-RSH-CAM's by our DFT code for the crystal's own cell, whose atoms were relaxed likewise, but on a k-mesh and with its symmetry kept. That narrowed the gap by 0.01 eV. DD-RSH-CAM's share of exact exchange falls from 100% at short range to 3% at long range, which is the inverse of the crystal's electronic permittivity, and is half way between at 0.4 Å.", "A carrier is widely spread in the hybrid. In so small a cell such a hole's exchange with itself and the size correction tend to make its level too deep, and it may really be shallow.", "At each structure's end our DFT code searched for a lower electronic state, with the net spin free. The atoms were held in that search, so it can miss a state that is lower only once they have moved. For the states that count it found none more than 0.03 eV lower.", "With r²SCAN+rVV10, VASP also relaxed the states that are stable or nearly so in a larger supercell, of 100 atoms whose images lie 14.0 Å apart, and corrected them likewise. That changed their energies by −0.04 eV at +1, 0.00 eV at 0 and +0.06 eV at −1. In that cell they and the perfect crystal were last relaxed with four k-points in place of one, which by itself changed their energies by up to 0.01 eV, except that a state with a trapped or a widely spread carrier kept one, and takes that change from a state without it. One k-point had distorted the perfect crystal there, by 0.06 Å (root mean square), which the four undid. The first supercell keeps such a distortion, of 0.04 Å in r²SCAN+rVV10, so its structures are less sure. DD-RSH-CAM wasn't run in that cell, and its energies at those charges are given the same changes. Any other charge takes the change of the nearest one that was repeated.", "As the Fermi level rises through the gap, the defect's charge goes from 0 to −1. (0/−1) lies 0.08 eV above the valence-band top and 0.45 eV below the conduction-band bottom. No positive state was found to be stable in the gap.", "Counting from the valence-band top, the study from r²SCAN+rVV10's energies, in HSE06's gap of 0.7 eV, has (0/−1) at 0.09 eV. That puts (0/−1) 0.63 eV below HSE06's conduction-band bottom.", "At a charge of −1, it has 6 Te at 3.06 to 3.20 Å, where Ge had 6 Te at 2.82 to 3.22 Å. At a charge of 0, with one unpaired electron, it has 6 Te at 2.98 to 3.20 Å, where Ge had 6 Te at 2.82 to 3.22 Å.", "The defect's own relaxation in DD-RSH-CAM gained 0.00 eV at 0 and 0.01 eV at −1. At a charge of 0 a carrier has a wide orbital, which in so small a cell gains up to 0.05 eV too much by exchange with itself, so it may be bound that much less.", "These further numbers aren't settled. A state at a charge of +1 isn't counted, since a carrier is held only weakly or loosely, and a distortion that wasn't calculated might trap it. If it is counted, then by DD-RSH-CAM's own states, at +1, 0 and −1, (+1/0) lies 0.02 eV above the valence-band top. The energy of so spread a hole depends on the cell. At its one k-point, the perfect crystal's highest filled level lies 0.46 eV below the valence-band top, and the hole gains up to 0.05 eV by exchange with itself."]}, "run_times": ["HSE06 single point, with a search for lower states, in our DFT code (50 atoms): 167 s on 8 vCPUs (AMD EPYC).", "HSE06 relaxation, with a search for lower states, in our DFT code (50 atoms): 144 s on 8 vCPUs (AMD EPYC).", "HSE06 band edges of the host in our DFT code (2 atoms): 6 s on 16 vCPUs (AMD EPYC).", "HSE06 relaxation of the host's own cell in our DFT code (2 atoms): 12 s on 8 vCPUs (AMD EPYC).", "HSE06 band edges of the host in our DFT code (2 atoms): 37 s on 8 vCPUs (Intel Xeon).", "HSE06 relaxation, with a search for lower states, in our DFT code, 3 runs (50 atoms): 12 to 21 s each on one H200.", "DD-RSH-CAM single point, with a search for lower states, in our DFT code (50 atoms): 220 s on 8 vCPUs (AMD EPYC).", "DD-RSH-CAM relaxation, with a search for lower states, in our DFT code (50 atoms): 124 s on 8 vCPUs (AMD EPYC).", "DD-RSH-CAM band edges of the host in our DFT code (2 atoms): 9 s on 16 vCPUs (AMD EPYC).", "DD-RSH-CAM relaxation of the host's own cell in our DFT code (2 atoms): 9 s on 8 vCPUs (AMD EPYC).", "DD-RSH-CAM band edges of the host in our DFT code (2 atoms): 42 s on 8 vCPUs (Intel Xeon).", "DD-RSH-CAM relaxation, with a search for lower states, in our DFT code, 3 runs (50 atoms): 16 to 34 s each on one H200.", "HSE06 single point, with a search for lower states, in our DFT code (50 atoms): 10 s on one H200.", "HSE06 single point of a reference in our DFT code, 2 runs (1 to 2 atoms): 15 to 16 s each on 8 vCPUs (AMD EPYC).", "r²SCAN+rVV10 single point, with a search for lower states, in our DFT code, 3 runs (50 atoms): 35 to 101 s each on 8 vCPUs (AMD EPYC, Intel Xeon).", "r²SCAN+rVV10 single point of a reference in our DFT code, 2 runs (1 to 2 atoms): 3 to 5 s each on 8 vCPUs (AMD EPYC, Intel Xeon)."]}